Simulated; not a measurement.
{"formula": "SrPdCuAs2", "space_group": "P4/nmm", "property": "plasma frequency and Fermi velocity", "method": {"name": "r²SCAN", "program": "The DFT code and BoltzTraP2 26.3.1", "known_error": "In our tests on 28 metals, its plasma frequencies missed the measured ones by 13% in the median and were mostly too high, most of all in the magnets Fe and FeSn, at 1.7 and 2.6 times the measured."}, "notes": ["BoltzTraP2 interpolated the bands from 12555 irreducible k-points. The sums over the Fermi surface are at 300 K, without spin–orbit coupling. The plasma frequency is Drude's, unscreened. All electrons are taken to have one mean free path λ, which isn't calculated. Correlations that make electrons heavier are left out."], "values": {"plasma_frequency_eV": 4.12, "rms_fermi_velocity_1e5_m_per_s": 5.28, "resistivity_times_mean_free_path_1e-16_ohm_m2": 16.6, "lowest_plasma_frequency_eV": 3.48, "highest_plasma_frequency_eV": 4.4, "resistivity_times_mean_free_path_along_best_axis_1e-16_ohm_m2": 14.8, "resistivity_times_mean_free_path_along_worst_axis_1e-16_ohm_m2": 21.6}, "structure": {"origin_choice": 2, "cell": {"a": 4.419, "c": 9.848}, "sites": [["Sr", "2c", 0.25, 0.25, 0.253], ["Pd", "2a", 0.75, 0.25, 0], ["Cu", "2c", 0.25, 0.25, 0.6179], ["As", "2b", 0.75, 0.25, 0.5], ["As", "2c", 0.25, 0.25, 0.8658]], "relaxed_in": "r²SCAN", "starting_structure": "a calculated one from the Open Quantum Materials Database"}, "ground_state": {"method": "r²SCAN", "program": "dft", "energy_above_hull_meV_per_atom": 31, "magnetic_order": "none"}, "notes_on_the_results": {"notes": ["The plasma frequency is 4.40 eV in the ab plane and 3.48 along c, with a root mean square of 4.12. On their own k-mesh, these sums have 0.45 states per eV and atom at the Fermi level.", "The resistivity times λ is 14.8 × 10⁻¹⁶ Ω m² in the ab plane and 21.6 along c, with a harmonic mean of 16.6."]}, "run_times": {"this_property": ["r²SCAN single point with band energies (10 atoms, 256 k-points, bands at 50 k-points): 20 s on 4 vCPUs (Intel Xeon).", "r²SCAN single point with band energies, 25 runs (10 atoms, 256 k-points): from 13 s (bands at 126 k-points) to 74 s (bands at 1,256 k-points) on 16 vCPUs, summing to 15 min.", "BoltzTraP2, band interpolation and Boltzmann transport, 5 runs (10 atoms, 6 bands): from 4 s (50 irreducible k-points) to 26 s (1,680 irreducible k-points) on 4 vCPUs (Intel Xeon), summing to 54 s.", "BoltzTraP2, band interpolation and Boltzmann transport, 2 runs (10 atoms, 6 bands): 1.7 min (4,609 irreducible k-points) and 19 min (12,555 irreducible k-points) on 32 vCPUs (AMD EPYC).", "Together these used 15 vCPU-hours."]}}